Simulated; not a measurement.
{"formula": "Zr2Si", "space_group": "I4/mcm", "property": "surface energy and work function", "of": {"face": "(1 0 0)", "termination": "half a plane of Si, with Zr at 1.05 Å beneath it as cut"}, "method": {"name": "r²SCAN on a slab", "program": "dft", "known_error": "In our r²SCAN tests, work functions were 0.2 eV too low on average and up to 0.7 (37 faces of 16 crystals), and five elements' mean surface energies within 21% of measurement; compounds' are untested."}, "notes": ["The surface stress is rough: in our test on one face of a metal, it went from 0.8 to 1.9 N/m with the mesh and the thickness.", "The cut leaves half of one plane on each side, and a face that ends in a whole plane can have very different values.", "The cut breaks 28.5 Zr–Zr (2.95 to 3.53 Å) and 22.8 Zr–Si (2.83 Å) bonds per nm², for the two new faces together.", "The slab is bare and stoichiometric. A learned potential (PET-OMat) chose its cut and starting positions, from which r²SCAN relaxed it. A reconstruction may have been missed, and no other thickness was tried."], "structure": {"cell": {"a": 6.628, "c": 5.298}, "sites": [["Zr", "8h", 0.1576, 0.6576, 0], ["Si", "4a", 0, 0, 0.25]], "relaxed_in": "r²SCAN", "starting_structure": "a measured one from the Crystallography Open Database", "slab": {"atoms": 60, "thickness_A": 16.6, "surface_cell": {"a": 5.3, "b": 13.26, "gamma": 90.0}}}, "values": {"surface_energy_J_per_m2": 2.53, "work_function_eV": 4.02, "tensile_surface_stress_averaged_over_directions_N_per_m": 2.0, "outer_atoms_move_out_from_slab_middle_A": {"Si": -0.17}}, "ground_state": {"method": "r²SCAN", "program": "dft", "energy_above_hull_meV_per_atom": 0, "magnetic_order": "none"}, "notes_on_the_results": {"notes": ["Another cut of this face gives 2.55 J/m²."]}, "run_times": {"this_property": ["The learned potential PET-OMat, first guess at the structure, which DFT may not use (6 atoms): 14 s on 4 vCPUs (AMD EPYC).", "The learned potential PET-OMat, screening and relaxations of candidate slabs, 3 runs (at most 112 atoms): from 27 s (1 face) to 81 s (13 faces) on 16 vCPUs (Intel Xeon), summing to 2.3 min.", "r²SCAN relaxation in a fixed cell, 4 runs (cell with vacuum): from 64 s (30 atoms, 42 k-points, 4 steps) to 7.0 min (60 atoms, 21 k-points, 5 steps) on 16 vCPUs, summing to 13 min.", "r²SCAN single point, 5 runs: from 45 s (18 atoms, 121 k-points, cell with vacuum) to 2.8 min (60 atoms, 55 k-points, cell with vacuum) on 16 vCPUs (AMD EPYC), summing to 6.8 min.", "r²SCAN single point, 3 runs (6 atoms): from 49 s (1,694 k-points) to 93 s (1,980 k-points) on 4 vCPUs, summing to 3.5 min.", "Together these used 6.1 vCPU-hours.", "These runs were for 4 cuts of its faces together."]}}